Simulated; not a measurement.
{"formula": "MgAgAu4Zn2", "space_group": "R-3m", "property": "orbital make-up of the electronic states", "method": {"name": "r²SCAN, with Löwdin's projections of the states", "program": "our DFT code", "known_error": "In our tests on 61 crystals, our DFT code and VASP agreed within 0.05 eV on a centre and 1 point on a share nine times in ten, but another choice of orbitals often changes a share by 10 to 60% of itself, and typically moves a centre by 0.1 eV, or by 0.3 for an early metal's d and 0.7 for a metal's p."}, "notes": ["Our DFT code projects the states on free atoms' orbitals, made orthogonal by Löwdin's method, and our own script averages over energy, so counts and shares are approximate.", "A shell's centre is the mean energy of the middle 80% of its filled states, over all its element's atoms, and its marks are the means around their 10% and 90% points. Its count includes its share of the bonds, so a formally empty shell has one too.", "In our tests against measurement (in arXiv:1505.05245 and arXiv:2007.11150), r²SCAN put the d states of Zn and Cd 1.6 to 3.2 eV too high.", "Energies are from the Fermi level, and states are counted down to −12 eV, or −17 for Zn 3d. A shell may have gaps between its marks, so its centre is a mean and needn't be a level. Weight in a distant band can pull a mark far out, and the centre too.", "Densities of states are of both spins, and are converged to about 5%, except beside narrow peaks and in dips. Those at the Fermi level are averaged over about 0.1 eV, so beside a steep edge they take in its tail.", "These states are calculated without spin–orbit coupling, which would split Au 5d."], "caution": "Some of these results are doubtful; see the notes after them.", "values": {"filled_shells": {"Ag 4d": {"electrons_per_atom": 9.9, "centre_eV": -4.85, "lower_mark_eV": -6.4, "upper_mark_eV": -3.3}, "Au 5d": {"electrons_per_atom": 9.8, "centre_eV": -4.9, "lower_mark_eV": -6.5, "upper_mark_eV": -3.4}, "Zn 3d": {"electrons_per_atom": 10.0, "centre_eV": -7.75, "lower_mark_eV": -7.9, "upper_mark_eV": -6.8}}, "states_at_the_fermi_level_per_eV_per_atom": 0.25, "mean_states_per_eV_per_atom_in_ranges_from_the_fermi_level": {"−1.5 to 0 eV": 0.27, "−0.3 to 0 eV": 0.25, "0 to 0.3 eV": 0.25, "0 to 1.5 eV": 0.24}, "shares_at_the_fermi_level_percent": {"Au 5d": 11, "Ag 4d": 3, "the rest": 86}, "states_at_the_fermi_level_per_eV_per_atom_of_its_element": {"Ag 4d": 0.056, "Au 5d": 0.055, "Zn 3d": 0.005}}, "structure": {"cell": {"a": 4.536, "c": 22.246}, "sites": [["Mg", "3a", 0, 0, 0], ["Ag", "3b", 0, 0, 0.5], ["Au", "6c", 0, 0, 0.1219], ["Au", "6c", 0, 0, 0.3726], ["Zn", "6c", 0, 0, 0.2489]], "relaxed_in": "r²SCAN", "starting_structure": "a calculated one from the Alexandria database"}, "ground_state": {"method": "r²SCAN", "program": "our DFT code", "energy_above_hull_meV_per_atom": 28, "magnetic_order": "none"}, "notes_on_the_results": {"notes": ["Within 1.5 eV of the Fermi level the density of states, per eV and atom and averaged over about 0.1 eV, is highest (0.29) at −1.30 eV. Within 1.5 eV of the Fermi level it is lowest (0.22) at the upper end of that range.", "The rest of the states lies in shells that aren't named, such as most elements' outer s, or in no orbital, as between the atoms. At the Fermi level it is so large that the named shells are a poor description. Most metals' empty p shells aren't projected on, so their neighbours' counts and shares take in part of that weight."]}, "run_times": {"this_property": ["Our DFT code, r²SCAN single point with density of states (8 atoms, 9×9×9 k-mesh, 17×17×17 k-mesh for the density of states): 24 s on 16 vCPUs (AMD EPYC)."]}}